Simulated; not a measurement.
{"formula": "KFeF4", "space_group": "Cmcm", "property": "relaxed structure and formation energy", "method": {"name": "r²SCAN+U (U = 2.5 eV on Fe)", "program": "dft", "known_error": "On oxides and halides with a U in our tests, it missed measured formation enthalpies by 0.03 eV per atom and volumes by 1% on average. Its competing phases and elements may have used any of our builds. Put on one zero, their energies agreed within 0.13 meV per atom in nine of ten, but about one magnetic run in fifty ended in another state."}, "notes": ["A learned potential took the relaxation's first steps, and DFT finished it. No distortion of lower symmetry was looked for, except any that an order of spins or orbitals brings, so the crystal may be unstable against one.", "The hull is built from a list of measured and predicted phases of these elements, in the same method. Most of those were relaxed by a learned potential and then loosely by DFT, which in a few left the potential's cell as it was.", "The energies of the metals with a U, and of O₂, F₂ and Cl₂, each have a shift that is fitted to measured formation enthalpies.", "In our tests on fluorides of Cr and Co, the method favoured the metal's higher valence by about 0.2 eV per metal atom, which bears on the energy above the hull.", "A label such as F1 counts that element's sites, in the structure's order.", "The formation energy is relative to bcc K, Fe's fitted energy and F₂'s fitted energy.", "Its gap is called direct or indirect in the zone of the magnetic cell, which is twice as large as the crystal's primitive cell and folds its bands.", "In our tests on five chlorides and bromides, the gap in r²SCAN with a U was up to 1.5 eV too narrow. We have tested no fluoride, whose gap may be several eV too narrow.", "r²SCAN+U can choose the wrong magnetic order, or give one to a crystal that really has none."], "structure": {"cell": {"a": 3.942, "b": 12.135, "c": 7.661}, "sites": [["K", "4c", 0, 0.2712, 0.25], ["Fe", "4a", 0, 0, 0], ["F", "4b", 0, 0.5, 0], ["F", "4c", 0, 0.0379, 0.25], ["F", "8f", 0, 0.1518, 0.5508]], "relaxed_in": "r²SCAN+U (U = 2.5 eV on Fe)", "before_relaxation": {"source": "a calculated one from the Materials Project", "space_group": "Cmcm", "cell": {"a": 3.949, "b": 12.022, "c": 7.651}, "sites": [["K", "4c", 0, 0.2708, 0.25], ["Fe", "4a", 0, 0, 0], ["F", "4b", 0, 0.5, 0], ["F", "4c", 0, 0.0412, 0.25], ["F", "8f", 0, 0.1526, 0.5531]]}}, "values": {"formation_energy_eV_per_atom": -2.843, "energy_above_hull_meV_per_atom": 0, "band_gap_eV": 3.62, "gap_is_direct": false, "least_direct_gap_eV": 3.63, "density_g_per_cm3": 3.1, "volume_Å3_per_atom": 15.27, "magnetic_order": "antiferromagnetic", "kind_of_order_is_decided_in_this_method": true, "net_moment_μB_per_formula_unit": 0.0, "dimensions_of_bonding": 3, "is_polar": false, "nearest_neighbours_Å": {"Fe–F": 1.88, "K–F": 2.66}, "neighbours": {"K": "7 F (4 at 2.66, 2 at 2.72 and 1 at 2.83 Å) [2 more F at 3.37 Å]", "Fe": "6 F (2 at 1.88 and 4 at 1.97 Å) [FeF₆ octahedron]", "F1": "2 Fe at 1.97 Å (180° apart)", "F2": "2 Fe at 1.97 Å (153° apart) and 1 K at 2.83 Å", "F3": "1 Fe at 1.88 Å and 3 K (2 at 2.66 and 1 at 2.72 Å)"}, "shortest_distances_of_other_pairs_Å": {"K–Fe": 3.81, "Fe–Fe": 3.83, "K–K": 3.94}, "lowest_mixture_of_other_formulas": [{"formula": "K2FeF5", "space_group": "C2/m", "share_of_atoms": 0.667, "formation_energy_eV_per_atom": -2.925, "structure_is_from": "the Materials Project"}, {"formula": "FeF3", "space_group": "R-3c", "share_of_atoms": 0.333, "formation_energy_eV_per_atom": -2.638, "structure_is_from": "the Materials Project"}], "energy_above_that_mixture_meV_per_atom": -13}, "measured": ["Measured on KFeF4 (Pmn21): volume 15.11 Å³/atom (diffraction)."], "notes_on_the_results": {"notes": ["Through its 6 F, Fe shares corners with 4 Fe (Fe–F–Fe 153 to 180°). That count leaves out K.", "Another structure of this formula, in space group Pnma, lies 1 meV per atom below the crystal, which counts as a tie, and has nearly the same volume.", "The relaxed crystal is itself among the listed phases, one from the Materials Project, and the Materials Project or the COD lists a sample in its space group.", "Occupations of the d shells' natural orbitals, out of 1 for each spin, with U = 2.5 eV on Fe: Fe, majority 0.99 × 5 and minority 0.23, 0.18, 0.09 × 2, 0.07."]}, "run_times": {"relaxation_and_ground_state": ["r²SCAN+U single point, 11 runs (spin-polarised): from 8 s (12 atoms, 48 k-points) to 29 s (24 atoms, 24 k-points, light settings) on 4 vCPUs, summing to 3.0 min.", "r²SCAN+U single point, 2 runs (spin-polarised): 7 s (12 atoms, 240 k-points) and 22 s (24 atoms, 120 k-points) on 16 vCPUs.", "r²SCAN+U relaxation (12 atoms, 48 k-points, spin-polarised, 5 steps): 29 s on 4 vCPUs (Intel Xeon Platinum 8488C).", "r²SCAN+U relaxation (24 atoms, 24 k-points, spin-polarised, 5 steps): 23 s on 16 vCPUs (Intel Xeon).", "r²SCAN+U single point (12 atoms, 48 k-points, light settings): 11 s on 4 vCPUs (AMD EPYC).", "r²SCAN+U single point with band energies, 2 runs (24 atoms, 120 k-points, spin-polarised): 20 s (bands at 41 k-points) and 34 s (bands at 88 k-points) on 16 vCPUs (AMD EPYC).", "r²SCAN+U single point with band energies (24 atoms, 120 k-points, bands at 8 k-points, spin-polarised): 3 s on one H100 GPU.", "Together these used 43 vCPU-minutes and 3 s of an H100."]}}